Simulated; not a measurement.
{"formula": "Sr6RhZn", "space_group": "Amm2", "property": "electric field gradients and quadrupole couplings", "method": {"name": "r²SCAN", "program": "dft", "known_error": "In our tests on 74 crystals, 83 quadrupole couplings of various elements lay typically 10% from the measured ones, and within 25% four times in five, though small ones can be far off."}, "notes": ["The gradients are for atoms at rest. Vzz is the tensor's principal value of largest size. A coupling is the size of eQVzz/h, for the isotope's tabulated quadrupole moment Q (Stone, IAEA, INDC(NDS)-0833, 2021). A site's number counts its element's sites in the structure's order."], "caution": "Some of these results are doubtful; see the notes after them.", "structure": {"cell": {"a": 4.268, "b": 11.763, "c": 14.113}, "sites": [["Sr", "2a", 0, 0, 0], ["Sr", "2b", 0.5, 0, 0.2525], ["Sr", "4d", 0, 0.1921, 0.7613], ["Sr", "4e", 0.5, 0.1663, 0.5187], ["Rh", "2a", 0, 0, 0.6187], ["Zn", "2b", 0.5, 0, 0.7072]], "relaxed_in": "r²SCAN", "starting_structure": "a calculated one from the Alexandria database"}, "values": {"sites": {"Sr1": {"Vzz_1e21_V_per_m2": 2.09, "asymmetry": 0.68, "isotope": "87Sr", "quadrupole_coupling_size_MHz": 15.4, "highest_NQR_line_MHz": 2.47}, "Sr2": {"Vzz_1e21_V_per_m2": -1.45, "asymmetry": 0.87, "isotope": "87Sr", "quadrupole_coupling_size_MHz": 10.7, "highest_NQR_line_MHz": 1.66}, "Sr3": {"Vzz_1e21_V_per_m2": -5.39, "asymmetry": 0.51, "isotope": "87Sr", "quadrupole_coupling_size_MHz": 39.7, "highest_NQR_line_MHz": 6.48}, "Sr4": {"Vzz_1e21_V_per_m2": 4.29, "asymmetry": 0.71, "isotope": "87Sr", "quadrupole_coupling_size_MHz": 31.6, "highest_NQR_line_MHz": 5.05}, "Rh": {"Vzz_1e21_V_per_m2": 6.03, "asymmetry": 0.37}, "Zn": {"Vzz_1e21_V_per_m2": -6.79, "asymmetry": 0.86, "Vzz_axis": "along a", "isotope": "67Zn", "quadrupole_coupling_size_MHz": 20.0, "highest_NQR_line_MHz": 5.42}}}, "ground_state": {"method": "r²SCAN", "program": "dft", "energy_above_hull_meV_per_atom": 73, "magnetic_order": "none"}, "notes_on_the_results": {"notes": ["At Sr1, Sr2, Sr3, Sr4 and Rh, a coarser mesh of k-points may change the gradient by up to a quarter, or by 0.04 × 10²¹ V/m² where it is small.", "Where the asymmetry is near 1, Vzz's sign and axis say little.", "The remaining notes are on the crystal's structure and ground state.", "The crystal's relaxation moved far from the starting structure."]}, "run_times": {"this_property": ["r²SCAN single point with electric field gradients, 2 runs (8 atoms): 19 s (528 k-points) and 57 s (1,152 k-points) on 16 vCPUs."]}}